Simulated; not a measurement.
{"formula": "Fe2(SeO3)3·H2O", "space_group": "P2_1/c", "property": "effective masses", "method": {"name": "r²SCAN+U without spin–orbit coupling or phonons, as the bare bands' conductivity masses, averaged over each edge's carriers at 300 K", "program": "The DFT code and BoltzTraP2 26.3.1"}, "notes": ["A carrier's mass is the harmonic mean over directions.", "The distance to the next band is the least at one k-point, among the states within 0.1 eV of the edge.", "The moments are held in their order, which a real crystal may have lost at 300 K. Another order, even of nearly the same energy, can halve or double a heavy mass.", "Values are capped at 50 mₑ. A heavier mass is only rough, and the interpolation's noise can make it far too light.", "These masses can depend strongly on the U, and with the same U two codes differed by a quarter in one of our tests. Real carriers in such a crystal may hop as small polarons, which are left out.", "Coordinates of k are in the reciprocal axes of the conventional cell.", "The remaining notes are on the crystal's structure and ground state.", "In our tests on oxides, the gap in r²SCAN with a U missed measured ones by 0.5 eV on average, and was about as often too wide as too narrow.", "r²SCAN+U can choose the wrong magnetic order, or give one to a crystal that really has none."], "caution": "Some of these results are doubtful; see the notes after them.", "values": {"electron_mass_mₑ": "over 50", "electron_masses_by_direction_mₑ": {"along b": "over 50", "at 10° from a": "over 50", "at 10° from the normal to the ab plane": "over 50"}, "electron_density_of_states_mass_mₑ": 26, "effective_density_of_conduction_states_at_300_K_per_cm3": 3.3e+21, "conduction_bottom_at": "zone-boundary point k = (0.5, 0, 0)", "distance_to_the_next_conduction_band_of_its_spin_eV": 0.0, "hole_mass_mₑ": 6.1, "hole_masses_by_direction_mₑ": {"along b": 3.9, "at 5° from c": 8.5, "at 5° from the normal to the bc plane": 8.8}, "hole_density_of_states_mass_mₑ": 5.2, "effective_density_of_valence_states_at_300_K_per_cm3": 3e+20, "valence_top_at": "zone-boundary point k = (0.5, 0, 0)", "distance_to_the_next_valence_band_of_its_spin_eV": 0.0}, "structure": {"cell": {"a": 7.968, "b": 10.013, "c": 12.797, "beta": 117.54}, "sites": [["Fe", "4e", 0.0315, 0.2282, 0.2269], ["Fe", "4e", 0.466, 0.2357, 0.269], ["H", "4e", 0.2664, 0.7379, 0.5121], ["H", "4e", 0.4468, 0.6868, 0.505], ["Se", "4e", 0.1311, 0.1696, 0.0019], ["Se", "4e", 0.1834, 0.5153, 0.1963], ["Se", "4e", 0.33, 0.5538, 0.8288], ["O", "4e", 0.0129, 0.7278, 0.442], ["O", "4e", 0.0767, 0.2194, 0.3915], ["O", "4e", 0.1199, 0.6054, 0.8163], ["O", "4e", 0.1759, 0.6, 0.3098], ["O", "4e", 0.2623, 0.1394, 0.7689], ["O", "4e", 0.2591, 0.1038, 0.2644], ["O", "4e", 0.3356, 0.6398, 0.7164], ["O", "4e", 0.3493, 0.2317, 0.0968], ["O", "4e", 0.387, 0.5705, 0.2013], ["O", "4e", 0.404, 0.7508, 0.5439]], "relaxed_in": "r²SCAN+U (U = 2.5 eV on Fe)", "starting_structure": "a calculated one from the Materials Project"}, "ground_state": {"method": "r²SCAN+U", "program": "dft", "energy_above_hull_meV_per_atom": 0, "magnetic_order": "antiferromagnetic"}, "notes_on_the_results": {"notes": ["Electrons, whose edge lies at the zone-boundary point k = (0.5, 0, 0): 61 mₑ along b, 160 at 10° from a and 290 at 10° from the normal to the ab plane, with a harmonic mean of 120. Their density-of-states mass, with all bands and valleys, is 25.8 mₑ. At the edge's own wavevector, the next band of its spin lies 0.03 eV higher. Among the states within 0.1 eV of the edge, that vertical distance falls to zero."], "on_the_method": {"known_error": "We have no test on magnets or on bands as narrow as its electrons' and holes', whose masses depend strongly on the functional and the U, and whose real carriers often hop as small polarons."}}, "run_times": {"this_property": ["r²SCAN+U single point with band energies, 8 runs (68 atoms, 40 k-points, spin-polarised): from 2.1 min (bands at 1 k-point) to 18 min (bands at 160 k-points) on 16 vCPUs, summing to 73 min.", "BoltzTraP2, band interpolation and Boltzmann transport (68 atoms, 48 bands, 269 irreducible k-points): 7 s on 4 vCPUs (AMD EPYC).", "Together these used 19 vCPU-hours."]}}